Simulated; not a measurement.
{"formula": "Y3Zn9Al2", "space_group": "Immm", "property": "plasma frequency and Fermi velocity", "method": {"name": "r²SCAN", "program": "The DFT code and BoltzTraP2 26.3.1", "known_error": "In our tests on 28 metals, its plasma frequencies missed the measured ones by 13% in the median and were mostly too high, most of all in the magnets Fe and FeSn, at 1.7 and 2.6 times the measured."}, "notes": ["BoltzTraP2 interpolated the bands from 1031 irreducible k-points. The sums over the Fermi surface are at 300 K, without spin–orbit coupling. The plasma frequency is Drude's, unscreened. All electrons are taken to have one mean free path λ, which isn't calculated. Correlations that make electrons heavier are left out."], "values": {"plasma_frequency_eV": 4.05, "rms_fermi_velocity_1e5_m_per_s": 5.46, "resistivity_times_mean_free_path_1e-16_ohm_m2": 17.4, "lowest_plasma_frequency_eV": 3.47, "highest_plasma_frequency_eV": 4.77, "resistivity_times_mean_free_path_along_best_axis_1e-16_ohm_m2": 13.1, "resistivity_times_mean_free_path_along_worst_axis_1e-16_ohm_m2": 23.3}, "structure": {"cell": {"a": 4.223, "b": 9.328, "c": 12.593}, "sites": [["Y", "2a", 0, 0, 0], ["Y", "4i", 0, 0, 0.2997], ["Zn", "2d", 0.5, 0, 0.5], ["Zn", "8l", 0, 0.2773, 0.1393], ["Zn", "8l", 0, 0.3651, 0.3384], ["Al", "4h", 0, 0.2003, 0.5]], "relaxed_in": "r²SCAN", "starting_structure": "a calculated one from the Alexandria database"}, "ground_state": {"method": "r²SCAN", "program": "dft", "energy_above_hull_meV_per_atom": 8, "magnetic_order": "none"}, "notes_on_the_results": {"notes": ["The plasma frequency is 4.77 eV along a, 3.80 along b and 3.47 along c, with a root mean square of 4.05. On their own k-mesh, these sums have 0.37 states per eV and atom at the Fermi level.", "The resistivity times λ is 13.1 × 10⁻¹⁶ Ω m² along a, 18.7 along b and 23.3 along c, with a harmonic mean of 17.4."]}, "run_times": {"this_property": ["r²SCAN single point with band energies, 7 runs (14 atoms, 288 k-points): from 11 s (bands at 54 k-points) to 42 s (bands at 1,031 k-points) on 16 vCPUs (AMD EPYC), summing to 2.9 min.", "BoltzTraP2, band interpolation and Boltzmann transport, 4 runs (14 atoms, 8 bands): from 3 s (54 irreducible k-points) to 11 s (1,031 irreducible k-points) on 4 vCPUs, summing to 27 s.", "Together these used 49 vCPU-minutes."]}}